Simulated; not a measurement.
{"formula": "Cs3Sb", "space_group": "Fm-3m", "property": "phonon spectrum", "method": {"name": "harmonic phonons by finite displacements in r²SCAN+rVV10", "program": "Our DFT code for the forces and phonopy 4.13 for the interpolation, with our own scripts for the force constants and sums", "known_error": "In our tests of r²SCAN, 11 of 136 crystals with a measured structure had an imaginary mode, and in 7 crystals whose lowest mode was at 20i to 73i cm⁻¹, VASP's lay within 9 cm⁻¹ of it."}, "notes": ["The force constants are from frozen waves at 8 distinct wavevectors, on a superlattice that is at least 25 Å across.", "The LO–TO splitting is from Born charges and ε∞ found by perturbation theory in our DFT code with r²SCAN.", "The optical frequencies at Γ are without the shift of the longitudinal modes.", "The zone's boundary is listed only where a wave doubles the cell.", "The dispersion's lines are in the reciprocal axes of the conventional cell, and run from Γ up to the wave that doubles the primitive cell. A point with * is interpolated, which is least sure for the lowest branches, and can make a real mode imaginary. At ζ = 0 the longitudinal modes have their shift for that direction.", "A negative frequency is an imaginary one.", "The values leave out spin–orbit coupling.", "The remaining notes are on the crystal's structure and ground state.", "The gap in r²SCAN+rVV10 is typically 20 to 30% too narrow, by our tests.", "With spin–orbit coupling a gap in r²SCAN+rVV10 is usually too narrow, so it needn't be nearer the real one than the gap without."], "caution": "Some of these results are doubtful; see the notes after them.", "structure": {"cell": {"a": 9.084}, "sites": [["Cs", "4a", 0, 0, 0], ["Cs", "8c", 0.25, 0.25, 0.25], ["Sb", "4b", 0.5, 0.5, 0.5]], "relaxed_in": "r²SCAN+rVV10", "starting_structure": "a calculated one from the Materials Project"}, "values": {"has_imaginary_modes": true, "most_imaginary_frequency_cm-1": -19, "most_imaginary_at": "X", "highest_frequency_cm-1": 94, "optical_frequencies_at_gamma_cm-1": [46, 46, 46, 61, 61, 61, 77, 77, 77], "highest_longitudinal_frequency_at_gamma_cm-1": 94, "frequencies_at_zone_boundary_cm-1": {"X": [-19, -19, 40, 48, 53, 53, 55, 55, 67, 78, 78, 79], "L": [24, 24, 31, 35, 35, 56, 69, 69, 72, 75, 75, 78]}, "dispersion_cm-1": {"(ζ, 0, 0)": {"ζ = 0": [0, 0, 0, 46, 46, 58, 61, 61, 61, 77, 77, 94], "ζ = 1/4*": [15, 15, 16, 39, 39, 59, 59, 66, 66, 76, 76, 93], "ζ = 1/2": [23, 23, 29, 31, 31, 55, 60, 70, 70, 74, 74, 90], "ζ = 3/4*": [-11, -11, 38, 43, 43, 50, 63, 64, 64, 77, 77, 83], "ζ = 1": [-19, -19, 40, 48, 53, 53, 55, 55, 67, 78, 78, 79]}, "(ζ, ζ, 0)": {"ζ = 0": [0, 0, 0, 46, 46, 58, 61, 61, 61, 77, 77, 94], "ζ = 1/4*": [5, 21, 30, 34, 46, 48, 60, 66, 67, 75, 78, 92], "ζ = 1/2": [-8, 17, 33, 44, 53, 57, 58, 64, 66, 72, 78, 85], "ζ = 3/4*": [-16, 19, 27, 49, 55, 55, 56, 62, 73, 74, 75, 78], "ζ = 1": [-19, -19, 40, 48, 53, 53, 55, 55, 67, 78, 78, 79]}, "(ζ, ζ, ζ)": {"ζ = 0": [0, 0, 0, 46, 46, 58, 61, 61, 61, 77, 77, 94], "ζ = 1/8*": [8, 8, 20, 44, 44, 50, 62, 62, 66, 77, 77, 93], "ζ = 1/4": [16, 16, 37, 41, 41, 43, 65, 65, 66, 76, 76, 90], "ζ = 3/8*": [21, 21, 33, 37, 37, 56, 64, 68, 68, 75, 75, 84], "ζ = 1/2": [24, 24, 31, 35, 35, 56, 69, 69, 72, 75, 75, 78]}}, "density_of_states": {"bin_width_cm-1": 5, "percent_of_modes": [1, 2, 3, 6, 4, 4, 4, 3, 4, 6, 8, 7, 8, 12, 8, 13, 3, 2, 1], "percent_imaginary": 2.7}, "mean_frequency_cm-1": null, "zero_point_energy_meV_per_atom": null, "vibrational_entropy_J_per_K_mol_atoms": null, "isochoric_heat_capacity_J_per_K_mol_atoms": null}, "ground_state": {"method": "r²SCAN+rVV10", "program": "our DFT code", "energy_above_hull_meV_per_atom": 5, "magnetic_order": "none"}, "notes_on_the_results": {"notes": ["There are imaginary modes at 3 of the 8 wavevectors that were calculated. The lowest calculated mode is 19i cm⁻¹ at X. It has 82% of its kinetic energy on Cs and 18% on Sb, and moves the atoms mostly across the wavevector. Cs moves furthest. So the crystal would probably distort at 0 K, unless zero-point motion prevents it. Heat can make such a structure stable, which harmonic phonons can't show.", "The sums over the modes don't count as values, since they need every mode to be real. With every imaginary mode, which is 2.7% of all, taken as a real one of the same size, the sums over the zone give a mean frequency of 52 cm⁻¹, a zero-point energy of 9.8 meV per atom, and at 298 K an entropy of 63.2 and a heat capacity of 24.8 J/(K·mol of atoms).", "The remaining notes are on the crystal's structure and ground state.", "The crystal lies 5 meV per atom above another structure of this formula, one from our own calculations in space group Pmmn."]}, "run_times": {"this_property": ["Our DFT code, r²SCAN+rVV10 single point, 3 runs (4 atoms, 256 k-points): 8 to 14 s each on 4 vCPUs (AMD EPYC), summing to 36 s.", "Our DFT code, r²SCAN+rVV10 single point, 15 runs: from 14 s (8 atoms, 128 k-points) to 32 s (16 atoms, 64 k-points) on 16 vCPUs (AMD EPYC), summing to 6.2 min.", "Our DFT code, r²SCAN DFPT permittivity and Born charges with their ground state (4 atoms, 5×5×5 k-mesh, further k-points of its own for the field's response): 17 s on 4 vCPUs (AMD EPYC).", "phonopy, phonon spectrum and thermal properties from given force constants (4 atoms): 2 s on 4 vCPUs (AMD EPYC).", "phonopy, phonon density of states from given force constants (4 atoms): 3 s on 4 vCPUs (AMD EPYC).", "phonopy, phonon dispersion from given force constants (4 atoms): 3 s on 4 vCPUs (AMD EPYC).", "Together these used 1.7 vCPU-hours."]}}